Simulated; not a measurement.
{"formula": "CsRb2AgF4", "space_group": "Cmcm", "property": "relaxed structure and formation energy", "method": {"name": "r²SCAN", "program": "dft", "known_error": "On oxides and halides in our tests, it missed measured formation enthalpies by 0.07 eV per atom and volumes by 1% on average. Its competing phases and elements may have used any of our builds. Put on one zero, their energies agreed within 0.13 meV per atom in nine of ten, but about one magnetic run in fifty ended in another state."}, "notes": ["A learned potential took the relaxation's first steps, and DFT finished it. No distortion of lower symmetry was looked for, except any that an order of spins or orbitals brings, so the crystal may be unstable against one.", "The hull is built from a list of measured and predicted phases of these elements, in the same method. Most of those were relaxed by a learned potential and then loosely by DFT, which in a few left the potential's cell as it was.", "In our tests the cohesive energies of 22 transition metals missed by 0.4 eV per atom on average, and a compound carries its elements' errors in proportion.", "A label such as F1 counts that element's sites, in the structure's order.", "The formation energy is relative to bcc Cs, bcc Rb, fcc Ag and F₂ molecules.", "Our list of phases has no other structure of this formula, so none was compared.", "r²SCAN puts Cu's and Ag's filled d levels too high, so such a compound's gap is typically 1 to 2 eV too narrow, and can close."], "values": {"formation_energy_eV_per_atom": -2.413, "energy_above_hull_meV_per_atom": 44, "cohesive_energy_eV_per_atom": 3.48, "band_gap_eV": 3.31, "gap_is_direct": true, "least_direct_gap_eV": 3.31, "density_g_per_cm3": 4.48, "volume_Å3_per_atom": 22.6, "magnetic_order": "none", "dimensions_of_bonding": 3, "is_polar": false, "nearest_neighbours_Å": {"Ag–F": 2.29, "Rb–F": 2.72, "Cs–F": 3.07}, "neighbours": {"Cs": "8 F (6 at 3.07 and 2 at 3.73 Å) and 3 Ag (1 at 3.51 and 2 at 3.74 Å) [1 more F at 4.34 Å]", "Rb": "6 F at 2.72 to 2.92 Å [RbF₆ octahedron, angles 81 to 98°]", "Ag": "4 F (2 at 2.29 and 2 at 2.32 Å) [AgF₄ tetrahedron, angles 95 to 119°]", "F1": "4 Rb at 2.72 Å and 2 Cs at 3.73 Å", "F2": "2 Ag at 2.32 Å (119° apart), 2 Rb at 2.92 Å and 2 Cs at 3.07 Å", "F3": "1 Ag at 2.29 Å, 3 Rb (1 at 2.73 and 2 at 2.88 Å) and 2 Cs at 3.07 Å"}, "shortest_distances_of_other_pairs_Å": {"Rb–Ag": 3.42, "Rb–Rb": 3.69}, "lowest_mixture_of_other_formulas": [{"formula": "RbF", "space_group": "Fm-3m", "share_of_atoms": 0.5, "formation_energy_eV_per_atom": -2.87, "structure_is_from": "the Materials Project"}, {"formula": "Cs2AgF4", "space_group": "Cmce", "share_of_atoms": 0.292, "formation_energy_eV_per_atom": -2.323, "structure_is_from": "the Materials Project"}, {"formula": "Ag2F", "space_group": "P-3m1", "share_of_atoms": 0.125, "formation_energy_eV_per_atom": -0.847, "structure_is_from": "the Materials Project"}, {"formula": "CsF", "space_group": "Fm-3m", "share_of_atoms": 0.083, "formation_energy_eV_per_atom": -2.856, "structure_is_from": "the Materials Project"}], "energy_above_that_mixture_meV_per_atom": 44}, "structure": {"cell": {"a": 4.001, "b": 13.349, "c": 13.544}, "sites": [["Cs", "4c", 0, 0.1163, 0.25], ["Rb", "8f", 0, 0.3701, 0.0461], ["Ag", "4c", 0, 0.8533, 0.25], ["F", "4a", 0, 0, 0], ["F", "4c", 0, 0.4416, 0.25], ["F", "8f", 0, 0.2629, 0.6258]], "relaxed_in": "r²SCAN", "before_relaxation": {"source": "a calculated one from the Alexandria database", "space_group": "Cmcm", "cell": {"a": 4.043, "b": 13.627, "c": 13.928}, "sites": [["Cs", "4c", 0, 0.1163, 0.25], ["Rb", "8f", 0, 0.3705, 0.0445], ["Ag", "4c", 0, 0.8509, 0.25], ["F", "4a", 0, 0, 0], ["F", "4c", 0, 0.4418, 0.25], ["F", "8f", 0, 0.2633, 0.6257]]}}, "notes_on_the_results": {"notes": ["Through its 4 F, Ag shares corners with 2 Ag (Ag–F–Ag 119°). That count leaves out Cs and Rb.", "No moments survive from a start with parallel spins.", "The band gap is direct, at Γ. The valence bands are as high at the zone-boundary point k = (0, 1, 0), to within 0.01 eV. Here k is in the reciprocal axes of the conventional cell."]}, "run_times": {"relaxation_and_ground_state": ["The learned potential PET-MAD, first guess at the structure, which DFT may not use (16 atoms): 12 s on 4 vCPUs (Intel Xeon).", "r²SCAN single point, 2 runs (16 atoms): 20 s (24 k-points, spin-polarised) and 24 s (108 k-points) on 4 vCPUs (Intel Xeon).", "r²SCAN relaxation (16 atoms, 24 k-points, 5 steps): 25 s on 4 vCPUs (Intel Xeon).", "r²SCAN single point with band energies (16 atoms, 24 k-points, bands at 61 k-points): 10 s on 16 vCPUs (Intel Xeon).", "r²SCAN single point with band energies (16 atoms, 24 k-points, bands at 11 k-points): 22 s on 4 vCPUs (Intel Xeon).", "Together these used 9.5 vCPU-minutes."]}}